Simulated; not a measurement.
{"material": "amorphous SiO₂/largely crystalline HfO₂ with an oxide layer of Be", "family": "dipole layers between amorphous silica and largely crystalline hafnia", "design": {"dopant": "Be", "codopant": null, "share": 50}, "added_cations_1e14_per_cm2": {"Be": 7.26}, "method": "Learned potentials made this structure. NEP89 quenched the two films, and PET-MAD relaxed them, and then, with every mass set to 25 u, melted the middle of the stack at 5000 K, held it at 3200 K for 4.5 ps, cooled it to 1400 K in 9 ps and then to 100 K, and relaxed it. r²SCAN at 500 eV (PAW, Γ point, dipole correction) then relaxed it for up to 12 steps, towards 0.12 eV/Å. Atoms tagged 0 stayed where the potentials put them, and those tagged 2 moved as one body. The undoped stacks' and crystalline oxides' values were calculated beforehand in the DFT code, with the same PAW files. A threshold shift is the vacuum step of a blank, which is the same stack with a layer of HfO₂, less this stack's.", "check_against_measurements": "This method missed its check: for six elements, differences between mean shifts were 0.32 V off, where 0.25 was allowed and predicting no change gives 0.44. That supports a large change's direction, and not its size. The other quantities are unchecked. No measured shift was compared for Be.", "limits": "There is no silicon channel, gate metal or fixed charge, and the layer was put at the interface by hand. The potentials have no explicit long-range electrostatics. PET-MAD's energies favour large dipoles more than r²SCAN's do, so it probably exaggerates differences between layers. The slab's free faces can set its gap. The melt's height is fixed by an assumed volume for each oxide, which the added thickness mostly repeats.", "note": "This is one small glass. Its step scatters from glass to glass by 0.6 to 1.2 V, depending on the layer, so only the mean of many is a prediction. A state's shares are as the DFT code divides it among the atoms, and another division would give other shares.", "zero_of_the_shifts": "The blank only adds HfO₂ to HfO₂, which should shift nothing, yet its vacuum step lies 0.26 ± 0.05 V from that of the stack with no layer, for an unknown cause. So the zero of these shifts is unsure by about that much, and those from the blank were mostly more negative than the measured ones.", "threshold_shift_of_all_cells_V": {"mean": 0.151, "standard_error": 0.078, "cells": 127, "mean_from_the_stack_with_no_layer": 0.411}, "r2SCAN": {"vacuum_step_hafnia_less_silica_eV": -0.848, "slab_gap_eV": 4.39, "highest_filled_state_shares": {"O": 0.93, "Si": 0.0, "Hf": 0.05, "Be": 0.01}, "lowest_empty_state_shares": {"O": 0.4, "Si": 0.0, "Hf": 0.6, "Be": 0.0}, "threshold_shift_V": 0.301, "largest_force_left_eV_per_angstrom": 0.062, "dopants": {"Be": {"effective_coordination_number": 2.8, "oxygen_bond_angstrom": 1.538, "share_of_its_oxygens_on_Si": 0.58, "share_of_its_oxygens_on_Hf": 0.47}}, "Si_O_Si_bridges": 41, "oxygens_on_one_Si": 14, "O_O_bonds": 0}, "structure_from_the_learned_potentials": {"cell_angstrom": [10.5, 10.5, 28.0], "elements": "O O Si Si O O O O O Si O O O Si Si Si O O Si O Si O O Si O Si O Si O O O O O O O Si Si O Si O Si Si Si O O O Si Si O Si O O O O Si O O Si O O O O O O Si O O O O O Si O Hf O O O O Hf Hf Hf O O O O O Hf O Hf O Hf O O O O Hf Hf O O Hf O O O Hf Hf Hf O O O O Hf O O Hf O O Hf Hf O O O O O O O O Hf O Hf O O O O Hf O O O Hf Hf O Hf O O Hf O O O O O O Be Be Be Be O O Be Be Be Be O", "tags": "0101110001010011111010110011101101100000001000010100000110111011010100112212122211112121211122221212111212221122211211221221111211121221222112121111111111111111", "positions_angstrom": [[4.548, 9.423, 6.461], [9.838, 3.444, 9.548], [1.286, 8.733, 9.07], [0.676, 2.576, 9.935], [3.817, 10.002, 15.051], [4.245, 10.321, 9.482], [8.358, 1.677, 8.631], [8.595, 7.397, 7.924], [8.01, 4.345, 7.736], [4.544, 6.481, 10.481], [7.079, 8.586, 5.971], [0.659, 1.486, 11.151], [4.397, 6.359, 8.848], [4.321, 5.8, 7.351], [4.632, 8.564, 15.271], [2.686, 0.292, 14.181], [8.905, 8.609, 10.259], [7.287, 3.854, 11.638], [7.528, 5.422, 11.316], [0.946, 1.65, 8.613], [9.289, 7.278, 9.411], [2.76, 8.645, 8.382], [5.994, 1.549, 9.914], [2.268, 3.132, 14.088], [8.089, 6.135, 5.745], [7.242, 4.876, 6.392], [3.447, 7.511, 15.491], [4.287, 1.348, 9.788], [2.736, 3.874, 15.396], [6.336, 0.711, 5.489], [4.296, 8.014, 10.807], [3.306, 5.64, 11.084], [6.229, 2.314, 7.528], [9.073, 5.717, 16.57], [2.627, 3.957, 12.781], [0.662, 1.818, 7.002], [0.393, 9.435, 6.395], [3.767, 2.085, 8.463], [6.037, 2.273, 5.931], [2.039, 2.406, 6.426], [8.977, 3.139, 8.2], [6.831, 1.205, 8.529], [0.971, 10.475, 11.638], [0.237, 0.528, 6.096], [6.647, 10.227, 7.908], [4.456, 2.57, 5.79], [3.451, 2.866, 7.046], [8.629, 9.522, 11.586], [1.895, 8.942, 5.953], [2.014, 4.77, 11.515], [9.952, 2.892, 6.917], [6.951, 3.549, 5.419], [3.434, 4.455, 7.328], [9.718, 8.455, 5.802], [8.378, 7.651, 6.337], [3.686, 1.806, 11.17], [1.743, 3.723, 10.291], [3.227, 8.516, 6.808], [7.795, 0.333, 11.273], [0.653, 5.497, 11.97], [10.105, 9.857, 12.208], [3.613, 6.975, 6.481], [6.04, 6.041, 11.002], [5.647, 8.478, 14.021], [6.135, 9.835, 6.411], [8.589, 6.001, 10.172], [0.512, 7.299, 9.246], [7.878, 8.615, 12.694], [0.296, 9.447, 8.008], [5.799, 5.492, 6.785], [7.266, 8.742, 14.171], [1.543, 9.557, 10.409], [1.484, 0.144, 21.051], [5.318, 8.898, 20.572], [9.064, 7.077, 18.726], [0.115, 0.148, 22.524], [1.144, 7.099, 18.916], [9.321, 1.894, 22.151], [1.483, 7.144, 21.05], [9.321, 8.892, 22.154], [4.008, 3.452, 18.918], [6.489, 0.172, 18.855], [3.289, 8.687, 18.017], [7.748, 7.414, 15.043], [5.364, 7.147, 22.53], [7.651, 7.202, 17.247], [8.175, 0.144, 22.58], [5.397, 5.104, 18.295], [2.595, 1.894, 20.767], [10.232, 5.338, 18.51], [1.519, 0.361, 15.3], [6.723, 1.853, 16.639], [0.116, 7.147, 22.524], [8.175, 3.645, 22.578], [4.068, 8.893, 22.155], [6.732, 7.144, 21.056], [6.624, 3.652, 18.969], [0.068, 5.4, 20.567], [8.154, 0.457, 16.689], [7.843, 1.894, 20.768], [0.919, 8.804, 16.93], [8.507, 8.992, 17.188], [7.907, 5.392, 14.805], [1.483, 3.644, 21.05], [5.162, 9.176, 18.476], [8.175, 7.143, 22.581], [5.364, 0.146, 22.529], [7.844, 5.395, 20.767], [4.955, 3.48, 16.776], [2.301, 10.446, 17.261], [7.846, 8.894, 20.768], [5.364, 3.646, 22.53], [4.067, 5.394, 22.156], [1.768, 1.97, 17.284], [1.268, 3.837, 18.925], [4.068, 1.893, 22.157], [5.448, 2.059, 18.371], [6.229, 7.191, 18.78], [0.069, 8.899, 20.568], [5.317, 5.399, 20.573], [3.545, 5.754, 17.773], [0.115, 3.646, 22.522], [2.923, 3.645, 22.578], [1.042, 5.428, 16.797], [5.888, 1.906, 12.598], [10.483, 2.02, 18.399], [9.324, 3.591, 18.332], [6.733, 0.143, 21.057], [5.665, 8.647, 16.581], [9.261, 0.376, 18.519], [8.319, 5.837, 12.738], [2.923, 0.144, 22.579], [2.264, 7.175, 17.139], [0.068, 1.899, 20.565], [2.597, 8.895, 20.764], [1.224, 0.028, 18.922], [9.32, 5.394, 22.152], [6.732, 3.645, 21.056], [5.317, 1.9, 20.572], [2.739, 3.825, 17.392], [6.541, 5.588, 16.604], [2.922, 7.144, 22.577], [10.138, 8.929, 18.511], [2.596, 5.395, 20.766], [9.911, 5.099, 14.382], [0.804, 2.512, 14.182], [3.361, 1.778, 13.838], [7.686, 10.106, 14.914], [9.786, 1.52, 16.292], [10.387, 5.369, 15.779], [6.126, 3.073, 15.817], [3.866, 8.982, 9.808], [6.662, 1.289, 11.389], [6.78, 3.719, 14.451], [2.12, 10.265, 12.78], [9.955, 5.482, 12.868], [6.676, 3.207, 12.913], [0.438, 1.542, 15.273], [4.354, 1.919, 12.501], [4.151, 0.502, 17.88]]}, "structure_after_r2SCAN": {"cell_angstrom": [10.5, 10.5, 28.0], "elements": "O O Si Si O O O O O Si O O O Si Si Si O O Si O Si O O Si O Si O Si O O O O O O O Si Si O Si O Si Si Si O O O Si Si O Si O O O O Si O O Si O O O O O O Si O O O O O Si O Hf O O O O Hf Hf Hf O O O O O Hf O Hf O Hf O O O O Hf Hf O O Hf O O O Hf Hf Hf O O O O Hf O O Hf O O Hf Hf O O O O O O O O Hf O Hf O O O O Hf O O O Hf Hf O Hf O O Hf O O O O O O Be Be Be Be O O Be Be Be Be O", "tags": "0101110001010011111010110011101101100000001000010100000110111011010100112212122211112121211122221212111212221122211211221221111211121221222112121111111111111111", "positions_angstrom": [[4.548, 9.423, 6.461], [9.843, 3.448, 9.542], [1.286, 8.733, 9.07], [0.706, 2.614, 9.908], [3.878, 10.136, 15.03], [4.254, 10.341, 9.445], [8.358, 1.677, 8.631], [8.595, 7.397, 7.924], [8.01, 4.345, 7.736], [4.571, 6.525, 10.467], [7.079, 8.586, 5.971], [0.741, 1.547, 11.139], [4.397, 6.359, 8.848], [4.321, 5.8, 7.351], [4.744, 8.713, 15.192], [2.753, 0.394, 14.117], [8.958, 8.686, 10.205], [7.375, 3.886, 11.581], [7.556, 5.463, 11.286], [0.946, 1.65, 8.613], [9.303, 7.321, 9.399], [2.76, 8.645, 8.382], [6.008, 1.562, 9.91], [2.34, 3.252, 14.01], [8.089, 6.135, 5.745], [7.242, 4.876, 6.392], [3.596, 7.62, 15.378], [4.305, 1.359, 9.781], [2.859, 4.052, 15.26], [6.336, 0.711, 5.489], [4.371, 8.065, 10.778], [3.286, 5.748, 11.044], [6.229, 2.314, 7.528], [9.202, 5.89, 16.488], [2.669, 3.995, 12.651], [0.662, 1.818, 7.002], [0.393, 9.435, 6.395], [3.767, 2.085, 8.463], [6.037, 2.273, 5.931], [2.039, 2.406, 6.426], [8.977, 3.139, 8.2], [6.831, 1.205, 8.529], [1.042, 10.529, 11.606], [0.237, 0.528, 6.096], [6.647, 10.227, 7.908], [4.456, 2.57, 5.79], [3.451, 2.866, 7.046], [8.697, 9.608, 11.528], [1.895, 8.942, 5.953], [2.024, 4.827, 11.421], [9.952, 2.892, 6.917], [6.951, 3.549, 5.419], [3.434, 4.455, 7.328], [9.718, 8.455, 5.802], [8.378, 7.651, 6.337], [3.727, 1.829, 11.164], [1.78, 3.778, 10.189], [3.227, 8.516, 6.808], [7.875, 0.431, 11.236], [0.651, 5.528, 11.859], [10.171, 9.921, 12.164], [3.613, 6.975, 6.481], [6.047, 6.041, 10.997], [5.728, 8.669, 13.919], [6.135, 9.835, 6.411], [8.597, 6.053, 10.146], [0.512, 7.299, 9.246], [7.95, 8.692, 12.62], [0.296, 9.447, 8.008], [5.799, 5.492, 6.785], [7.35, 8.873, 14.095], [1.587, 9.58, 10.386], [1.634, 0.316, 20.926], [5.469, 9.07, 20.446], [9.199, 7.237, 18.644], [0.265, 0.319, 22.398], [1.29, 7.266, 18.794], [9.471, 2.065, 22.026], [1.633, 7.316, 20.924], [9.471, 9.064, 22.028], [4.14, 3.62, 18.802], [6.653, 0.331, 18.7], [3.429, 8.834, 17.888], [7.814, 7.538, 14.954], [5.514, 7.319, 22.404], [7.785, 7.36, 17.166], [8.326, 0.315, 22.454], [5.511, 5.264, 18.199], [2.746, 2.066, 20.642], [10.371, 5.502, 18.396], [1.573, 0.486, 15.206], [6.816, 1.985, 16.516], [0.266, 7.318, 22.399], [8.325, 3.816, 22.453], [4.218, 9.064, 22.03], [6.882, 7.316, 20.931], [6.752, 3.811, 18.844], [0.218, 5.571, 20.441], [8.244, 0.582, 16.622], [7.994, 2.066, 20.642], [1.068, 8.956, 16.81], [8.681, 9.121, 17.055], [7.995, 5.515, 14.763], [1.633, 3.816, 20.925], [5.281, 9.347, 18.372], [8.325, 7.315, 22.455], [5.514, 0.318, 22.403], [7.994, 5.567, 20.641], [5.054, 3.625, 16.657], [2.437, 10.599, 17.146], [7.996, 9.065, 20.642], [5.514, 3.818, 22.405], [4.218, 5.565, 22.031], [1.871, 2.126, 17.134], [1.408, 4.0, 18.796], [4.218, 2.064, 22.031], [5.576, 2.219, 18.249], [6.357, 7.361, 18.677], [0.219, 9.07, 20.442], [5.468, 5.57, 20.447], [3.666, 5.904, 17.66], [0.265, 3.817, 22.397], [3.073, 3.816, 22.453], [1.171, 5.599, 16.662], [5.952, 1.999, 12.572], [10.604, 2.176, 18.279], [9.46, 3.757, 18.231], [6.883, 0.315, 20.931], [5.791, 8.808, 16.482], [9.398, 0.515, 18.426], [8.347, 5.907, 12.688], [3.074, 0.315, 22.453], [2.398, 7.321, 17.012], [0.218, 2.07, 20.44], [2.747, 9.066, 20.638], [1.37, 0.196, 18.8], [9.47, 5.566, 22.027], [6.882, 3.816, 20.931], [5.467, 2.071, 20.447], [2.872, 3.978, 17.264], [6.68, 5.725, 16.518], [3.072, 7.315, 22.452], [10.29, 9.075, 18.391], [2.746, 5.566, 20.64], [10.004, 5.241, 14.304], [0.872, 2.66, 14.131], [3.422, 1.881, 13.792], [7.787, 10.232, 14.827], [9.851, 1.667, 16.203], [10.496, 5.547, 15.68], [6.219, 3.193, 15.706], [3.863, 9.013, 9.801], [6.726, 1.372, 11.369], [6.876, 3.835, 14.378], [2.209, 10.326, 12.726], [9.984, 5.56, 12.796], [6.774, 3.283, 12.878], [0.517, 1.68, 15.214], [4.42, 2.011, 12.473], [4.265, 0.66, 17.824]]}, "run_times": ["melt and quench of 2 cells with the learned potential PET-MAD, 64 runs (160 atoms): 2,552 to 5,423 s each on 4 vCPUs (AMD EPYC, Intel Xeon).", "r²SCAN relaxation, 127 runs (160 atoms): 100 to 763 s each on 16 vCPUs (AMD EPYC, Intel Xeon).", "HSE06 single point, 4 runs (160 atoms): 381 to 795 s each on 16 vCPUs (AMD EPYC, Intel Xeon)."]}